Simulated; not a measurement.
{"formula": "BaMnTeO6", "space_group": "P312", "property": "shifts of the vibrations at Γ with pressure", "method": {"name": "harmonic modes at Γ, from force constants by displacements in r²SCAN+U, in cells with 2% less and more volume, with the shape and atoms relaxed, in the same magnetic order", "program": "The DFT code, with our own scripts for the modes and their slopes", "known_error": "We haven't tested a magnet's slopes against measurement, but in 14 insulators without moments, half of 62 measured slopes, all under 10 cm⁻¹ per GPa, were met within 0.4."}, "notes": ["A Grüneisen parameter is −d ln ν/d ln V, and a slope is that times the frequency over the bulk modulus, both at zero pressure and 0 K.", "In our tests, two codes' Grüneisen parameters differed by up to 0.15 for lines above 170 cm⁻¹, and mostly by up to 0.4 for those from 90 to 150, and none under 90 was compared. For a line near 90 cm⁻¹ that pressure softens fast, they were −5.9 and −4.4.", "Polar modes are taken at their transverse frequencies.", "The magnetic order lowers the symmetry, and so splits some lines. Their means are given.", "The values leave out spin–orbit coupling.", "The remaining notes are on the crystal's structure and ground state.", "In our tests on oxides, the gap in r²SCAN with a U missed measured ones by 0.5 eV on average, and was about as often too wide as too narrow.", "r²SCAN+U can choose the wrong magnetic order, or give one to a crystal that really has none."], "structure": {"cell": {"a": 5.115, "c": 5.824}, "sites": [["Ba", "1a", 0, 0, 0], ["Mn", "1d", "1/3", "2/3", 0.5], ["Te", "1f", "2/3", "1/3", 0.5], ["O", "6l", 0.0028, 0.386, 0.6854]], "relaxed_in": "r²SCAN+U (U = 1.7 eV on Mn)", "starting_structure": "a calculated one from the Alexandria database"}, "values": {"highest_mode_slope_cm-1_per_GPa": 4.9, "highest_mode_gruneisen_parameter": 0.7, "least_gruneisen_parameter_of_modes_from_50_cm-1": -0.16, "modes": [{"frequency_cm-1": 94, "symmetry": "E", "allowed_in": "Raman and infrared", "gruneisen_parameter": 3.0, "slope_cm-1_per_GPa": 2.9, "kinetic_energy_and_motion": "Ba 67%"}, {"frequency_cm-1": 124, "symmetry": "A2", "allowed_in": "infrared", "gruneisen_parameter": 1.6, "slope_cm-1_per_GPa": 2.0, "kinetic_energy_and_motion": "Ba 60%, O 27%"}, {"frequency_cm-1": 207, "symmetry": "A2", "allowed_in": "infrared", "gruneisen_parameter": 0.14, "slope_cm-1_per_GPa": 0.3, "kinetic_energy_and_motion": "Te 47%, Mn 37%"}, {"frequency_cm-1": 218, "symmetry": "E", "allowed_in": "Raman and infrared", "gruneisen_parameter": -0.16, "slope_cm-1_per_GPa": -0.3, "kinetic_energy_and_motion": "O 99%"}, {"frequency_cm-1": 267, "symmetry": "A2", "allowed_in": "infrared", "gruneisen_parameter": 0.84, "slope_cm-1_per_GPa": 2.3, "kinetic_energy_and_motion": "O 78%, Mn 17%"}, {"frequency_cm-1": 302, "symmetry": "A1", "allowed_in": "Raman", "gruneisen_parameter": 0.16, "slope_cm-1_per_GPa": 0.5, "kinetic_energy_and_motion": "O 100%"}, {"frequency_cm-1": 327, "symmetry": "E", "allowed_in": "Raman and infrared", "gruneisen_parameter": 0.12, "slope_cm-1_per_GPa": 0.4, "kinetic_energy_and_motion": "O 79%, Te 20%"}, {"frequency_cm-1": 385, "symmetry": "E", "allowed_in": "Raman and infrared", "gruneisen_parameter": 0.52, "slope_cm-1_per_GPa": 2.0, "kinetic_energy_and_motion": "Mn 52%, Te 25%, O 23%"}, {"frequency_cm-1": 471, "symmetry": "E", "allowed_in": "Raman and infrared", "gruneisen_parameter": 1.2, "slope_cm-1_per_GPa": 5.7, "kinetic_energy_and_motion": "O 77%, Mn 23%; stretches Mn–O"}, {"frequency_cm-1": 510, "symmetry": "E", "allowed_in": "Raman and infrared", "gruneisen_parameter": 1.02, "slope_cm-1_per_GPa": 5.3, "kinetic_energy_and_motion": "O 97%; stretches Mn–O"}, {"frequency_cm-1": 575, "symmetry": "E", "allowed_in": "Raman and infrared", "gruneisen_parameter": 0.82, "slope_cm-1_per_GPa": 4.8, "kinetic_energy_and_motion": "O 95%; stretches Te–O"}, {"frequency_cm-1": 576, "symmetry": "A2", "allowed_in": "infrared", "gruneisen_parameter": 0.94, "slope_cm-1_per_GPa": 5.5, "kinetic_energy_and_motion": "O 89%; stretches Mn–O"}, {"frequency_cm-1": 627, "symmetry": "A1", "allowed_in": "Raman", "gruneisen_parameter": 0.88, "slope_cm-1_per_GPa": 5.6, "kinetic_energy_and_motion": "O 100%; stretches Mn–O"}, {"frequency_cm-1": 634, "symmetry": "A2", "allowed_in": "infrared", "gruneisen_parameter": 0.74, "slope_cm-1_per_GPa": 4.8, "kinetic_energy_and_motion": "O 69%, Mn 16%; stretches Te–O"}, {"frequency_cm-1": 687, "symmetry": "E", "allowed_in": "Raman and infrared", "gruneisen_parameter": 0.76, "slope_cm-1_per_GPa": 5.3, "kinetic_energy_and_motion": "O 94%; stretches Te–O"}, {"frequency_cm-1": 694, "symmetry": "A1", "allowed_in": "Raman", "gruneisen_parameter": 0.7, "slope_cm-1_per_GPa": 4.9, "kinetic_energy_and_motion": "O 100%; stretches Te–O"}], "bulk_modulus_GPa": 98, "percent_change_of_axes_for_1_percent_of_volume": {"a": 0.22, "c": 0.57}}, "ground_state": {"method": "r²SCAN+U", "program": "dft", "energy_above_hull_meV_per_atom": 0, "magnetic_order": "antiferromagnetic"}, "notes_on_the_results": {"notes": ["A separate calculation of its harmonic spectrum, by frozen waves, found no imaginary mode at its own wavevectors."]}, "run_times": {"this_property": ["r²SCAN+U relaxation in a fixed cell, 7 runs (18 atoms, 150 k-points, spin-polarised): from 35 s (3 steps) to 72 s (5 steps) on 16 vCPUs (AMD EPYC), summing to 6.2 min.", "r²SCAN+U finite-difference Γ-point phonons with their ground state, 3 runs (18 atoms, 60 k-points, spin-polarised): 4.0 to 5.0 min each on 16 vCPUs (Intel Xeon), summing to 14 min.", "Together these used 5.4 vCPU-hours."]}}